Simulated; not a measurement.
{"formula": "SrGaTaO5", "space_group": "C2/c", "property": "point defect", "of": {"defect": "Mg on Ga's site"}, "method": {"name": "r²SCAN supercell at one k-point, searched from several starting structures in PBEsol, relaxed in VASP, given its energies by single points in our DFT code, corrected for its size, and set against HSE06's band edges", "program": "VASP 6.6.1 for the supercells' structures, with our DFT code for their energies, our DFT code for the band edges and the permittivity, and pydefect 0.10.1 for the correction", "known_error": "Twenty-four acceptors' levels were 0.26 eV from measured ones on average, and mostly too deep, and localised holes were up to 0.8 eV too deep; formation energies were 0.5 eV off for Schottky and Frenkel pairs, nearly all in halides, and a like calculation of neutral oxygen vacancies was 0.8 eV off. All those tests but the oxygen vacancies' had VASP's energies for the supercells, and not our DFT code's. The cells weren't relaxed again in our DFT code, which would usually change the energies only slightly. A capture's relaxation and emission peak are more sensitive to that."}, "notes": ["Charges from +3 to −1 were calculated, in a supercell of 80 atoms whose images lie 10.5 Å apart. There, at one mean-value k-point, away from Γ, VASP relaxed 16 defect structures with PBEsol, and then, with r²SCAN, the best at each charge that the defect held. A relaxation stops, often at its first step in the second functional, once it is predicted to gain under 4 meV more in the first or 8 meV in the second, and that gain is counted. One that runs out of steps may have up to 50 meV left. The size correction (after Kumagai and Oba) uses a static permittivity of 13 to 38 by axis.", "Only the nearest neighbours are listed, so longer bonds may be left out. In such a compound of Ta, HSE06's gap may be too wide as well as too narrow, and the levels' depths err with it. The edges' error also passes into the formation energies of charged states, and of those with a shallow or localised carrier.", "The remaining notes are on the crystal's structure and ground state.", "In a wide-gap oxide of Ti, V, Nb, Ta, Mo or W, the gap in r²SCAN is typically 0 to 15% below the measured edge of absorption, by our tests."], "caution": "Some of these results are doubtful; see the notes after them.", "values": {"host_band_gap_eV": 5.22, "stable_charges": null, "transition_levels": [{"charges": "+2/+1", "above_valence_band_eV": null, "below_conduction_band_eV": null}, {"charges": "+1/0", "above_valence_band_eV": null, "below_conduction_band_eV": null}, {"charges": "0/-1", "above_valence_band_eV": 1.16, "below_conduction_band_eV": 4.06, "kind": "hole localised at the defect"}], "formation_energy_with_fermi_level_at_valence_band_top_eV": {"+2": null, "+1": null, "0": 2.15, "-1": 3.3}, "formation_energy_with_fermi_level_in_mid_gap_eV": 0.69, "growth_for_these_energies": {"favours_the_defect": "most", "chemical_potentials_from_elements_at_0_K_eV": {"Mg": -5.13, "Ga": -3.61}, "in_equilibrium_with": ["O₂ gas at 1000 K and 1 bar", "solid Sr₂Ta₂O₇ from the Materials Project", "solid MgGa₂O₄ from OQMD"]}, "unpaired_electrons": {"+2": null, "+1": 0, "0": 1, "-1": 0}, "capture_of_a_carrier": {"charge_before": 0, "captures": "electron", "zero_phonon_line_eV": 4.06, "relaxation_energy_eV": 1.56, "mean_phonon_energy_meV": 51, "huang_rhys_factor": 30.4, "classical_barrier_to_nonradiative_capture_eV": 1.01, "emission_peak_if_radiative_eV": 2.51, "emission_width_at_300_K_eV": 0.76}}, "structure": {"cell": {"a": 6.912, "b": 9.239, "c": 7.482, "beta": 113.98}, "sites": [["Sr", "4e", 0, 0.3301, 0.25], ["Ga", "4e", 0, 0.6864, 0.25], ["Ta", "4a", 0, 0, 0], ["O", "4e", 0, 0.062, 0.25], ["O", "8f", 0.0961, 0.2008, 0.5999], ["O", "8f", 0.2003, 0.4402, 0.9129]], "relaxed_in": "r²SCAN", "starting_structure": "a calculated one from the Alexandria database"}, "ground_state": {"method": "r²SCAN", "program": "our DFT code", "energy_above_hull_meV_per_atom": 0, "magnetic_order": "none"}, "notes_on_the_results": {"notes": ["Aligned by the mean electrostatic potential, HSE06's valence-band top lies 0.74 eV below r²SCAN's, and its conduction-band bottom 0.34 eV above r²SCAN's, whose gap is 4.14 eV with the supercell's settings. These values leave out spin–orbit coupling, which narrows the ground state's gap by 0.05 eV. Unless it is said below, a deep level stays put while those edges move, so its depth changes by that edge's shift.", "The formation energies and levels are from single points in our DFT code with r²SCAN, at the same k-point, on the structures that VASP relaxed: the perfect cell's and the defect's at charges of +3, +2, +1 and −1, and also as the trapped hole distorts it. The elements' energies are our DFT code's too, as the chemical potentials are. The structures, the spins, the orbitals that decide which states count and the relaxation that follows a capture are VASP's. So are r²SCAN's own gap and band edges above, and the energy by which the perfect crystal traps a carrier, which therefore compares only roughly with the energies here.", "At the level (0/−1) the hole is localised on a single O (one with 1 Mg, 1 Sr and 1 Ta neighbours). Its energy is taken from the orbital that it empties, in the distorted cell with that orbital filled, since r²SCAN would spread it out, and moves with the valence-band top from r²SCAN to HSE06.", "At a charge of −1, it has 4 O at 1.93 Å, where Ga had 4 O at 1.84 Å. At a charge of +2, with one unpaired electron and 92% of the atoms' spin on two O, it has 5 O at 1.87 to 2.24 Å, where Ga had 4 O at 1.84 Å, and lies 1.0 Å off the site, and one O atom has moved 1.7 Å off its site, and two O have formed a bond of 1.38 Å. At a charge of 0 the defect has the localised hole. 76% of its orbital is on one O, with 12% on another O nearby. The first O's bond to Ta, of 1.90 Å, lengthens by 0.19 Å, its bond to Mg, of 1.93 Å, lengthens by 0.04 Å, and its bond to Sr, of 2.52 Å, lengthens by 0.05 Å.", "At a charge of +1 it or the atoms near it can rearrange, but the best such structure that was found misses being stable by 0.58 eV where it comes nearest: it has 4 O at 1.86 to 1.95 Å, where Ga had 4 O at 1.84 Å, and lies 0.4 Å off the site, and one O atom has moved 1.5 Å off its site, and two O have formed a bond of 1.53 Å.", "At a charge of 0 the defect can capture an electron from the conduction-band bottom, which frees 4.06 eV. The atoms then move, by 4.1 amu^½ Å in mass-weighted distance, and give 1.56 eV to phonons, so the emission peaks at 2.51 eV. Of that relaxation, 0.41 eV is the correction for the cell's size, mostly for the ions' polarisation beyond it. The motion and its forces are only those within the cell. By the forces that set off that motion, the phonons' mean energy is 51 meV, and so the Huang–Rhys factor is 30. That makes the band 0.66 eV wide at half its height in the cold, and 0.76 eV at 300 K. The two states' parabolas cross 1.0 eV up, which is the classical barrier to capture without light. Any error in HSE06's gap passes into these energies. Stiff modes rule the phonons' mean energy, so the Huang–Rhys factor is a lower bound. In our tests in GaN, this method's emission peaks were 0.15 to 0.9 eV too low.", "The closed shell at a charge of +1 came out unstable beside a stable open one, from whose structure it wasn't started. So a lower form or spin of it may have been missed, and its energy and levels aren't settled. By this method a hole also traps itself in the perfect crystal, by 0.84 eV, so no more than the rest of its depth binds it to the defect.", "These numbers aren't settled, and are only for information. With the Fermi level at the valence-band top, the formation energy came out at 1.92 eV at a charge of +1.", "O₂ is taken as no richer than at 1000 K and 1 bar, and all else is at 0 K. With the Fermi level less than 1.92 eV below the conduction-band bottom its energy is below zero, so it would form until it had pushed the Fermi level back.", "With two or more holes, this defect may have a lower structure than the search found, since two O atoms can then bond, and not every pair was tried. So the values that this is likeliest to change aren't given, and the others are for the structures that were found.", "At one or more charges, the potentials at the distant atoms, on which the correction for the supercell's size is aligned, disagree among themselves. So that correction is unusually uncertain there, and the values that it's likeliest to spoil aren't given."]}, "run_times": {"this_property": ["Our DFT code, r²SCAN single point (16 atoms, 45 k-points): 3 s on 4 vCPUs (AMD EPYC 9R05).", "Our DFT code, HSE06 single point with band energies (16 atoms, 24 k-points, bands at 1 k-point): 41 s on 16 vCPUs (AMD EPYC).", "Our DFT code, r²SCAN single point with band energies (16 atoms, 100 k-points, bands at 4 k-points): 12 s on 4 vCPUs (Intel Xeon 6975P-C).", "Our DFT code, r²SCAN DFPT Γ-point phonons, permittivity and Born charges with their ground state (16 atoms, 45 k-points, further k-points of its own for the field's response): 27 s on 16 vCPUs (AMD EPYC).", "pydefect, finite-size charge corrections, 22 runs: 2 to 5 s each on 4 vCPUs, summing to 57 s.", "Our DFT code, r²SCAN single point, 6 runs (80 atoms, 1 k-point): from 31 s to 2.1 min (spin-polarised, charged cell) on 4 vCPUs (Intel Xeon), summing to 7.5 min.", "Our DFT code, r²SCAN single point with band energies (16 atoms, 100 k-points, bands at 15 k-points): 37 s on 4 vCPUs (Intel Xeon).", "Its runs, timed or not, include those on the perfect crystal, and any on an element, but not those behind its hull of competing phases."]}}